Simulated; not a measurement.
{"formula": "Pb0.733Hg0.267Te", "space_group": "Fm-3m", "property": "random alloy", "of": {"alloy": "Pb1-xHgxTe", "x": 0.267}, "method": {"name": "r²SCAN+rVV10 on a special quasirandom cell of 60 atoms, at 0 K and without the entropy of mixing; the gap is HSE06's without spin–orbit coupling, from that cell's highest filled level to its lowest empty one", "program": "The DFT code, and icet 4.0 for the arrangement"}, "notes": ["The gap is that of one small arrangement, whose outermost levels may lie on a few atoms, so it can differ in a larger cell.", "Neither end member was found to have moments, and the cell was calculated without spin.", "Spin–orbit coupling is left out, which may narrow the gap.", "The distances are means over each shared site's 6 nearest atoms.", "The formation energy is relative to solid Hg, fcc Pb and trigonal Te.", "Our list of phases has no other structure of this formula, so none was compared."], "caution": "Some of these results are doubtful; see the notes after them.", "structure": {"cell": {"a": 6.446}, "sites": [[{"Pb": 0.733, "Hg": 0.267}, "4a", 0, 0, 0], ["Te", "4b", 0.5, 0.5, 0.5]], "relaxed_in": "r²SCAN+rVV10", "starting_structure": "one between the relaxed PbTe and HgTe, both begun in the structure of PbTe, which is a measured one from the Crystallography Open Database"}, "values": {"band_gap_eV": 0.71, "mixing_energy_meV_per_atom": 24.5, "interaction_parameter_eV_per_shared_site": 0.25, "formation_energy_eV_per_atom": -0.352, "density_g_per_cm3": 8.26, "volume_Å3_per_atom": 33.47, "volume_above_vegards_law_percent": 3.5, "mean_nearest_neighbour_distances_Å": {"Pb–Te": 3.25, "Hg–Te": 3.19}}, "ground_state": {"method": "r²SCAN+rVV10", "program": "dft", "energy_above_hull_meV_per_atom": 50}, "notes_on_the_results": {"notes": ["By a learned potential, HgTe would distort in this structure and gain 65 meV per atom. Its energy and volume leave that out, while the alloy's cell was free to distort, so the mixing energy may be too low, and the departure from Vegard's law may be the distortion's.", "Among measured and predicted phases the hull is of PbTe (Fm-3m) and HgTe (F-43m), and lies 26 meV per atom below the end members in this structure, from which the mixing energy is taken.", "The structure is the supercell's average, in PbTe's symmetry, and the atoms lie up to 0.88 Å from its sites. A learned potential took the relaxation's first steps, and DFT finished it."], "on_the_method": {"known_error": "In our tests on 27 semiconductors to which it gave under 1 eV, HSE06 missed the measured gap by 0.2 eV on average."}}, "run_times": {"this_property": ["r²SCAN+rVV10 single point, 7 runs (2 atoms): from 5 s (5×5×5 k-mesh, spin-polarised) to 10 s (8×8×8 k-mesh) on 4 vCPUs, summing to 47 s.", "r²SCAN+rVV10 single point (60 atoms, 60 k-points): 4.8 min on 16 vCPUs (AMD EPYC).", "r²SCAN+rVV10 relaxation, 4 runs (2 atoms): from 11 s (5×5×5 k-mesh, 5 steps) to 14 s (16×16×16 k-mesh, 4 steps) on 4 vCPUs, summing to 52 s.", "r²SCAN+rVV10 relaxation (60 atoms, 3×3×3 k-mesh, 7 steps): 5.8 min on 16 vCPUs (AMD EPYC).", "r²SCAN+rVV10 single point with band energies, 3 runs (2 atoms): from 6 s (5×5×5 k-mesh, bands at 13 k-points) to 8 s (9×9×9 k-mesh, bands at 132 k-points) on 4 vCPUs, summing to 21 s.", "r²SCAN+rVV10 single point with band energies, 4 runs (60 atoms, 18 k-points): from 2.9 min (bands at 15 k-points) to 5.1 min (bands at 36 k-points) on 16 vCPUs (AMD EPYC), summing to 17 min.", "r²SCAN+rVV10+SOC single point with band energies, 2 runs (2 atoms, 5×5×5 k-mesh): 5 s (with a search for the band edges over many further k-points) and 10 s (bands at 9 k-points) on 4 vCPUs (Intel Xeon).", "The learned potential PET-MAD, first guess at the structure, which DFT may not use (2 atoms): 14 s on 4 vCPUs (AMD EPYC).", "The learned potential PET-MAD, relaxations of the shaken end members, with the choice of their supercell (60 atoms): 2.5 min on 4 vCPUs (AMD EPYC).", "icet and the learned potential PET-MAD, search for a special quasirandom structure, and its relaxation to start DFT from (60 atoms): 73 s on 4 vCPUs (AMD EPYC).", "r²SCAN+rVV10 relaxation, unconverged (60 atoms, 3×3×3 k-mesh, 6 steps): 10 min on 16 vCPUs (AMD EPYC).", "HSE06 single point with band energies (60 atoms, 4 k-points, bands at 3 k-points): 6.9 min on 32 vCPUs (AMD EPYC).", "Together these used 14 vCPU-hours.", "Of these, the runs added for a random alloy's supercell (methods run: r²SCAN+rVV10, a learned potential, HSE06) used 14 vCPU-hours.", "A calculation may also rest on runs that weren't added for it.", "Its runs, timed or not, include those on its pure end members."]}}